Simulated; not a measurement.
{"series": "Ti in place of Al at the grain boundaries of RuAl (CsCl type)", "what_changes": "the boundary", "about": "These values are gathered from the members' own records, and the series may have further members that aren't given here. A pair of members is compared in the methods that have both. The methods disagree on it if two put it in opposite orders, each by more than any stated margin, and it's otherwise too close to tell if one is within that margin. Signs are counted likewise. A percentage is null where the mean size is within the margin. Agreement between methods doesn't show that they're right.", "quantities": [{"quantity": "segregation energy, in eV: the guest's lowest form at the boundary less its lowest in the bulk, so negative where it's bound", "methods_and_checks": ["r²SCAN relaxations, from a learned potential's search, with the other methods as single points on those structures, scaled to their own lattices. They're at 0 K, with one guest in a small periodic cell. A guest is kept to its named sort of site, in the bulk too, though it may prefer another. In our tests on 6 cases in conducting compounds, twice the area moved the lowest segregation energy by 0.03 eV on average (3% of the mean size, and at most 0.05 eV), and the change in the work of separation by 0.02 eV on average (2% of the mean size, and at most 0.03 eV). Harder searches on other potentials found a form over 0.05 eV lower, in the bulk or at the boundary, in 1 of 20 random cases, and on the faces in 1 of 20. The wider cells were of NiAl, RuAl and TiN, the searches were in those, ZrN and TaN, and neither had a silicide or an antisite. Too few measurements could be compared to pass or fail our segregation energies in conducting compounds. Against the only one, a loosely measured free energy in NiAl, r²SCAN bound the guest too strongly, by 438% of the measured size."], "members": [{"member": "Σ3 (112)[1-10] symmetric tilt boundary", "note": "In r²SCAN, at the boundary, the cell without the guest is magnetic, which may be an artefact.", "r²SCAN": -0.1, "PBEsol": -0.13, "RPBE": -0.1}, {"member": "Σ5 (210)[001] symmetric tilt boundary", "r²SCAN": 0.0, "PBEsol": -0.01, "RPBE": -0.01}, {"member": "Σ5 (310)[001] symmetric tilt boundary", "r²SCAN": 0.12, "PBEsol": 0.11, "RPBE": 0.1}, {"member": "Σ7 (321)[-111] symmetric tilt boundary", "r²SCAN": 0.03, "PBEsol": 0.05, "RPBE": 0.04}, {"member": "Σ3 (111)[1-10] symmetric tilt boundary", "r²SCAN": 0.27, "PBEsol": 0.25, "RPBE": 0.24}, {"member": "Σ9 (221)[1-10] symmetric tilt boundary", "r²SCAN": 0.05, "PBEsol": 0.06, "RPBE": 0.05}], "agreement": {"margin": 0.05, "all methods": {"on_each_member's_sign": {"agree": 3, "disagree": 0, "too_close_to_tell": 3}, "on_each_pair's_order": {"agree": 11, "disagree": 0, "too_close_to_tell": 4}}, "PBEsol against r²SCAN": {"on_each_member's_sign": {"agree": 3, "disagree": 0, "too_close_to_tell": 3}, "on_each_pair's_order": {"agree": 11, "disagree": 0, "too_close_to_tell": 4}, "mean_difference": -0.00667, "mean_absolute_difference_as_percent_of_the_mean_size": 17.5, "mean_absolute_difference_in_changes_between_members_as_percent_of_their_mean_size": 15.2}, "RPBE against r²SCAN": {"on_each_member's_sign": {"agree": 3, "disagree": 0, "too_close_to_tell": 3}, "on_each_pair's_order": {"agree": 11, "disagree": 0, "too_close_to_tell": 4}, "mean_difference": -0.00833, "mean_absolute_difference_as_percent_of_the_mean_size": 12.3, "mean_absolute_difference_in_changes_between_members_as_percent_of_their_mean_size": 12.1}}}, {"quantity": "change in the ideal work of separation, in eV for each guest, when the boundary is parted into two free faces, with the guest in its lowest form on or just under either face", "methods_and_checks": ["r²SCAN relaxations, from a learned potential's search, with the other methods as single points on those structures, scaled to their own lattices. They're at 0 K, with one guest in a small periodic cell. A guest is kept to its named sort of site, in the bulk too, though it may prefer another. In our tests on 6 cases in conducting compounds, twice the area moved the lowest segregation energy by 0.03 eV on average (3% of the mean size, and at most 0.05 eV), and the change in the work of separation by 0.02 eV on average (2% of the mean size, and at most 0.03 eV). Harder searches on other potentials found a form over 0.05 eV lower, in the bulk or at the boundary, in 1 of 20 random cases, and on the faces in 1 of 20. The wider cells were of NiAl, RuAl and TiN, the searches were in those, ZrN and TaN, and neither had a silicide or an antisite. Too few measurements could be compared to pass or fail our changes to cohesion in conducting compounds. r²SCAN had the right sign for 0 of 2 guests that mechanical tests find to strengthen NiAl's boundaries, or for 2 of 2 with the guest left where the cut finds it. No other compound was checked."], "members": [{"member": "Σ3 (112)[1-10] symmetric tilt boundary", "note": "In r²SCAN, at the boundary, the cell without the guest is magnetic, which may be an artefact. In r²SCAN, on the faces, the cell without the guest is magnetic, which may be an artefact.", "r²SCAN": 0.05, "PBEsol": 0.1, "RPBE": 0.06}, {"member": "Σ5 (210)[001] symmetric tilt boundary", "note": "In r²SCAN, on the faces, the cell without the guest is magnetic, which may be an artefact.", "r²SCAN": 0.11, "PBEsol": 0.11, "RPBE": 0.1}, {"member": "Σ5 (310)[001] symmetric tilt boundary", "note": "In r²SCAN, PBEsol and RPBE, on the faces, the cell without the guest is magnetic, and the guest can change its moments.", "r²SCAN": -0.04, "PBEsol": -0.03, "RPBE": -0.02}, {"member": "Σ7 (321)[-111] symmetric tilt boundary", "note": "In r²SCAN, on the faces, the cell without the guest is magnetic, which may be an artefact.", "r²SCAN": -0.05, "PBEsol": -0.09, "RPBE": -0.08}, {"member": "Σ3 (111)[1-10] symmetric tilt boundary", "note": "In r²SCAN, PBEsol and RPBE, on the faces, the cell without the guest is magnetic, and the guest can change its moments. So its faces are metastable, and the value of a guest that disturbs them is unsure by up to about 0.8 eV. ", "r²SCAN": -0.25, "PBEsol": -0.36, "RPBE": -0.31}, {"member": "Σ9 (221)[1-10] symmetric tilt boundary", "note": "In r²SCAN, PBEsol and RPBE, on the faces, the cell without the guest is magnetic, and the guest can change its moments. So its faces are metastable, and the value of a guest that disturbs them is unsure by up to about 0.4 eV.", "r²SCAN": -0.06, "PBEsol": -0.07, "RPBE": -0.05}], "agreement": {"margin": 0.05, "all methods": {"on_each_member's_sign": {"agree": 2, "disagree": 0, "too_close_to_tell": 4}, "on_each_pair's_order": {"agree": 11, "disagree": 0, "too_close_to_tell": 4}}, "PBEsol against r²SCAN": {"on_each_member's_sign": {"agree": 3, "disagree": 0, "too_close_to_tell": 3}, "on_each_pair's_order": {"agree": 11, "disagree": 0, "too_close_to_tell": 4}, "mean_difference": -0.0167, "mean_absolute_difference_as_percent_of_the_mean_size": 39.3, "mean_absolute_difference_in_changes_between_members_as_percent_of_their_mean_size": 44.9}, "RPBE against r²SCAN": {"on_each_member's_sign": {"agree": 2, "disagree": 0, "too_close_to_tell": 4}, "on_each_pair's_order": {"agree": 11, "disagree": 0, "too_close_to_tell": 4}, "mean_difference": -0.01, "mean_absolute_difference_as_percent_of_the_mean_size": 25.0, "mean_absolute_difference_in_changes_between_members_as_percent_of_their_mean_size": 25.2}}}]}